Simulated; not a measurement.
{"formula": "BaPdIn3", "space_group": "Cmcm", "property": "optical response and colour of a metal", "method": {"name": "r²SCAN", "program": "dft", "known_error": "In our tests on 21 metals, its reflectance near 633 nm missed the measured one by 4 percentage points in the median, but by 19 to 28 in copper, TiN and AuAl₂, and in an earlier test by 38 in VN."}, "notes": ["The spectrum is that of independent particles, without local fields or spin–orbit coupling. The free electrons' damping isn't calculated, but taken as 0.1 eV. The transitions between bands are smeared by 0.1 eV, and their lifetimes, which would smooth peaks and dips, are left out.", "A reflectance is a flat surface's at normal incidence, and the colour is that of its mirror reflection in daylight. They and ε are means over polarisations. The film is free-standing and has that mean ε, and the sunlight is AM1.5G. The sphere is far smaller than the wavelength, and a value for a range is a mean over photon energy. The dip is the lowest clear local minimum from 390 to 750 nm, and its place is only rough.", "The lowest plasmon is taken as the first energy at which ε₁ rises through zero with an ε₂ under 2, or under 5 if that zero is sharp. The strongest peak of energy loss can lie far higher. Over 8 eV ε₁ often grazes zero, so the plasmon can be many eV wide, and another zero could have counted. Its energy hasn't been tested against measurement."], "values": {"unscreened_plasma_energy_of_free_electrons_eV": 3.87, "least_unscreened_plasma_energy_over_polarisations_eV": 3.43, "polarisation_of_plasmon_and_onset": "along c", "lowest_plasmon_eV": 10.35, "interband_onset_eV": null, "reflectance_percent": {"450 nm": 46, "550 nm": 55, "633 nm": 63, "650 nm": 63}, "permittivity_at_633_nm": {"ε1": -8.5, "ε2": 13}, "dip_in_reflectance": {"wavelength_nm": 480, "reflectance_percent": 43}, "interband_ε2": {"0.5 eV": 68, "0.75 eV": 51, "1 eV": 39, "1.25 eV": 29, "1.5 eV": 21, "2 eV": 13, "3 eV": 10, "5 eV": 4.5}, "plasmonic_quality_−ε1/ε2_at_633_nm": 0.64, "colour_CIELAB": {"L*": 79, "a*": 5, "b*": 10, "C*": 12}, "sunlight_absorbed_by_an_opaque_piece_percent": 38, "daylight_through_a_10_nm_film_percent": 38, "width_of_hyperbolic_range_eV": 0.0, "absorption_of_a_small_sphere_in_water_um2_per_um3": {"400 to 700 nm": 23, "700 to 1350 nm": 5.2}, "mean_interband_ε2_from_800_to_2500_nm": 39}, "structure": {"cell": {"a": 7.008, "b": 11.506, "c": 6.716}, "sites": [["Ba", "4c", 0, 0.2404, 0.25], ["Pd", "4c", 0, 0.8943, 0.25], ["In", "4c", 0, 0.6604, 0.25], ["In", "8e", 0.2546, 0, 0]], "relaxed_in": "r²SCAN", "starting_structure": "a calculated one from the Alexandria database"}, "ground_state": {"method": "r²SCAN", "program": "dft", "energy_above_hull_meV_per_atom": 2, "magnetic_order": "none"}, "notes_on_the_results": {"notes": ["The free electrons' plasma energy is 3.87 eV (3.9 along a, 3.4 along b and 4.2 along c). The plasmon is given for light polarised along c, where the crystal conducts best. With the transitions between bands, the lowest plasmon lies at 10.35 eV, where that polarisation's ε₁ rises through zero and ε₂, with the free electrons' part, is 0.71.", "Up to 8 eV, the mean ε₂ of the transitions between bands has a local peak of 11 at 3.4 eV. For light polarised along c, the ε₂ of the transitions between bands is already over 1 at 0.3 eV, the lowest energy that is looked at, so no onset is given. A clear window, in which it stays under 1 just above the plasmon, is looked for only where the plasmon lies under 5 eV.", "At 633 nm, depending on the polarisation, it reflects 67% along a, 58% along b and 63% along c, a contrast of 10 points by the unrounded values.", "The absorption of a small sphere of it in water has no strong, clear peak between 0.5 and 5 eV, but rises to 113 μm² per μm³ by 5 eV. The sphere's plasmon needs ε₁ near −3.5 and a small ε₂.", "From 2.39 eV to 3.39 eV, ε₁ is negative for one polarisation and positive for another. But to count as hyperbolic it has to be larger in size than ε₂ in both, and no such range is 0.05 eV wide. Within that stretch it comes nearest at 2.53 eV, where ε is −2.3 + 8.3i along a, 2.2 + 7.8i along b and −2.9 + 11i along c."]}, "run_times": {"this_property": ["r²SCAN single point with independent-particle optics (10 atoms, 240 k-points, 95 empty bands, k·p interpolation between the k-points): 79 min on 4 vCPUs (AMD EPYC)."]}}